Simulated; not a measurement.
{"formula": "BeSiSb2", "space_group": "I-42d", "property": "band gap under pressure", "method": {"name": "r²SCAN+rVV10, from cells of slightly less and more volume with the shape and atoms relaxed, at 0 K", "program": "dft", "known_error": "In our tests of r²SCAN on nine mostly stiff crystals without moments, the gap's dE/d ln V was on average 1.0 eV from the measured one and its dE/dP 7 meV per GPa, though a soft crystal's error per GPa can be many times that."}, "notes": ["The slopes leave out spin–orbit coupling, which can change them.", "The remaining notes are on the crystal's structure and ground state.", "Without spin–orbit coupling, a narrow gap in r²SCAN+rVV10 of a compound of Sb, Te, Hg or Tl can be too wide as well as too narrow.", "With spin–orbit coupling a gap in r²SCAN+rVV10 is usually too narrow, so it needn't be nearer the real one than the gap without."], "structure": {"cell": {"a": 5.795, "c": 11.588}, "sites": [["Be", "4a", 0, 0, 0], ["Si", "4b", 0, 0, 0.5], ["Sb", "8d", 0.2283, 0.25, 0.125]], "relaxed_in": "r²SCAN+rVV10", "starting_structure": "a calculated one from the Alexandria database"}, "values": {"gap_slope_with_pressure_meV_per_GPa": -29.7, "gap_slope_with_log_volume_eV": 1.91, "least_direct_gap_slope_with_log_volume_eV": 1.87, "hydrostatic_bulk_modulus_GPa": 64.3}, "ground_state": {"method": "r²SCAN+rVV10", "program": "dft", "energy_above_hull_meV_per_atom": 39, "band_gap_eV": 0.58, "band_gap_with_spin_orbit_eV": 0.4, "magnetic_order": "none"}, "notes_on_the_results": {"notes": ["With 2% less and more volume (steps of 0.02 in ln V), and the shape and atoms relaxed, the pressure changes by +1.34 and −1.23 GPa, which is a bulk modulus of 64.3 GPa. Each 1% of volume changes a by 0.34% and c by 0.33%.", "The r²SCAN+rVV10 gap changes by −38 meV when squeezed and by +38 meV when stretched, so dE/d ln V is 1.91 eV and dE/dP is −29.7 meV per GPa.", "The least direct gap changes by −38 meV when squeezed and by +37 meV when stretched, so its dE/d ln V is 1.87 eV and its dE/dP is −29.1 meV per GPa."]}, "run_times": {"this_property": ["r²SCAN+rVV10 relaxation in a fixed cell, 5 runs (8 atoms, 200 k-points): from 6 s (2 steps) to 9 s (3 steps) on 16 vCPUs (AMD EPYC), summing to 37 s.", "r²SCAN+rVV10 single point with band energies, 3 runs (8 atoms, 147 k-points, bands at 39 k-points): 13 to 14 s each on 4 vCPUs (AMD EPYC), summing to 41 s.", "Together these used 13 vCPU-minutes."]}}